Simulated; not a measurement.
{"formula": "HoAu", "space_group": "Pm-3m", "property": "optical response and colour of a metal", "method": {"name": "r²SCAN", "program": "our DFT code", "known_error": "In our tests on 21 metals, its reflectance near 633 nm missed the measured one by 4 percentage points in the median, but by 19 to 28 in copper, TiN and AuAl₂, and in an earlier test by 38 in VN."}, "notes": ["The spectrum is that of independent particles, without local fields or spin–orbit coupling. The free electrons' damping isn't calculated, but taken as 0.1 eV. The transitions between bands are smeared by 0.1 eV, and their lifetimes, which would smooth peaks and dips, are left out.", "A reflectance is a flat surface's at normal incidence, and the colour is that of its mirror reflection in daylight. They and ε are means over polarisations. The film is free-standing and has that mean ε, and the sunlight is AM1.5G. The sphere is far smaller than the wavelength, and a value for a range is a mean over photon energy.", "r²SCAN puts the filled d bands of Au too high, so any transitions from them begin too low, in a true metal by some tenths of an eV. The 4f electrons of Ho are held in the core, so every transition from or to them is missing.", "The lowest plasmon is taken as the first energy at which ε₁ rises through zero with an ε₂ under 2, or under 5 if that zero is sharp. The strongest peak of energy loss can lie far higher. Over 8 eV ε₁ often grazes zero, so the plasmon can be many eV wide, and another zero could have counted. Its energy hasn't been tested against measurement.", "The remaining notes are on the crystal's structure and ground state.", "A real form can lie above another if it is made at high pressure or temperature. DFT can also misrank two forms, as r²SCAN puts rutile above anatase, and hcp Co above bcc.", "Ho is calculated as trivalent, with its 4f electrons held in the core, so their moment and levels are left out. Its PAW file is pslibrary's, regenerated with an added f projector that was set by agreement with VASP.", "The ground state's values with spin–orbit coupling are our DFT code's without it, plus the changes that VASP finds in r²SCAN, since our DFT code can't add it with our PAW files that hold 4f electrons in the core."], "values": {"unscreened_plasma_energy_of_free_electrons_eV": 5.69, "lowest_plasmon_eV": 11.61, "interband_onset_eV": null, "reflectance_percent": {"450 nm": 33, "550 nm": 40, "633 nm": 60, "650 nm": 64}, "permittivity_at_633_nm": {"ε1": -5.3, "ε2": 5.5}, "interband_ε2": {"0.5 eV": 41, "0.75 eV": 41, "1 eV": 40, "1.25 eV": 18, "1.5 eV": 8.1, "2 eV": 5.2, "3 eV": 6.7, "5 eV": 6.8}, "plasmonic_quality_−ε1/ε2_at_633_nm": 0.96, "colour_CIELAB": {"L*": 72, "a*": 10, "b*": 12, "C*": 16}, "sunlight_absorbed_by_an_opaque_piece_percent": 36, "daylight_through_a_10_nm_film_percent": 54, "absorption_of_a_small_sphere_in_water_um2_per_um3": {"400 to 700 nm": 32, "700 to 1350 nm": 4.4}, "mean_interband_ε2_from_800_to_2500_nm": 30}, "structure": {"cell": {"a": 3.553}, "sites": [["Ho", "1a", 0, 0, 0], ["Au", "1b", 0.5, 0.5, 0.5]], "relaxed_in": "r²SCAN", "starting_structure": "a measured one from the Crystallography Open Database"}, "ground_state": {"method": "r²SCAN", "program": "our DFT code", "energy_above_hull_meV_per_atom": 36, "magnetic_order_without_4f_moments": "none"}, "notes_on_the_results": {"notes": ["The mean ε₁ first rises through zero at 2.49 eV, but with an ε₂ of 6.7 that is too damped to count as a plasmon. The lowest zero that is sharp, or has little loss, is the plasmon at 11.61 eV.", "Up to 8 eV, the mean ε₂ of the transitions between bands has local peaks of 42 at 0.6 eV and 8.2 at 3.8 eV. It is already over 1 at 0.3 eV, the lowest energy that is looked at, so no onset is given. A clear window, in which it stays under 1 just above the plasmon, is looked for only where the plasmon lies under 5 eV.", "Between 0.5 and 5 eV, a small sphere of it in water absorbs with its most prominent peak at 2.06 eV, where its cross-section for each volume is 39 μm² per μm³ and ε is −3.6 + 5.7i. By 5 eV that cross-section has risen further, to 52. The sphere's plasmon needs ε₁ near −3.5 and a small ε₂.", "The remaining notes are on the crystal's structure and ground state.", "The crystal lies 36 meV per atom above another structure of this formula, one from the Materials Project in space group Cmcm."]}, "run_times": {"this_property": ["Our DFT code, r²SCAN single point with independent-particle optics (2 atoms, 1,372 k-points, 35 bands, k·p interpolation between the k-points): 16 s on 4 vCPUs (AMD EPYC)."]}}